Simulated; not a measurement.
{"formula": "C4H8CoO7", "space_group": "P-1", "property": "magnetic ground state among collinear orders", "method": {"name": "r²SCAN+U+rVV10 (U = 2.3 eV on Co)", "program": "dft", "known_error": "On oxides and halides with a U in our tests, it told rightly whether a magnet has a net moment or is an antiferromagnet in 158 of 184, missed measured ordered moments by 0.3 μB on average, and gave an order to 10 of 11 that really have none. Its competing phases and elements may have used one too. Put on one zero, their energies agreed within 0.13 meV per atom in nine of ten, but about one magnetic run in fifty ended in another state."}, "notes": ["The moments are spins alone, and a site's is that within a sphere whose radius is about 0.4 of its atom's shortest bond.", "A label such as Co1 counts that element's sites, in the structure's order.", "In our tests on oxides, the gap in r²SCAN with a U missed measured ones by 0.5 eV on average, and was about as often too wide as too narrow."], "caution": "Some of these results are doubtful; see the notes after them.", "structure": {"cell": {"a": 6.704, "b": 7.544, "c": 7.995, "alpha": 102.55, "beta": 111.5, "gamma": 91.69}, "sites": [["Co", "1a", 0, 0, 0], ["Co", "1e", 0.5, 0.5, 0], ["H", "2i", 0.0164, 0.4145, 0.2456], ["H", "2i", 0.2763, 0.8305, 0.828], ["H", "2i", 0.2579, 0.2238, 0.33], ["H", "2i", 0.2816, 0.7769, 0.5027], ["H", "2i", 0.3122, 0.0413, 0.8519], ["H", "2i", 0.2952, 0.2592, 0.1572], ["H", "2i", 0.3654, 0.7919, 0.1674], ["H", "2i", 0.41, 0.2599, 0.7103], ["C", "2i", 0.013, 0.3381, 0.8559], ["C", "2i", 0.0808, 0.5574, 0.2855], ["C", "2i", 0.2242, 0.6318, 0.4565], ["C", "2i", 0.2995, 0.5203, 0.595], ["O", "2i", 0.0989, 0.8004, 0.1461], ["O", "2i", 0.2011, 0.3952, 0.9767], ["O", "2i", 0.2116, 0.9434, 0.8491], ["O", "2i", 0.2593, 0.1621, 0.2082], ["O", "2i", 0.2897, 0.3496, 0.5402], ["O", "2i", 0.3686, 0.6056, 0.7652], ["O", "2i", 0.4926, 0.2359, 0.8339]], "relaxed_in": "r²SCAN+U+rVV10 (U = 2.3 eV on Co)", "starting_structure": "a measured one from the Crystallography Open Database"}, "values": {"magnetic_order": "ferromagnetic", "kind_of_order_is_decided_in_this_method": false, "net_moment_μB_per_formula_unit": 3.0, "magnetisation_T": 0.19, "site_moments_μB": {"Co1": 2.63, "Co2": 2.63}, "list_of_orders": [{"order": "spins opposed in none of the Co1–Co2 pairs at 4.97 Å, all at 5.12 Å, all of the Co1–Co1 pairs at 6.70 Å and all of the Co1–Co2 pairs at 7.48 Å", "energy_meV_per_magnetic_atom": -0.1}, {"order": "spins opposed in none of the Co1–Co2 pairs at 4.97 Å, all at 5.12 Å, all of the Co1–Co1 pairs at 6.70 Å and none of the Co1–Co2 pairs at 7.48 Å", "energy_meV_per_magnetic_atom": -0.1}, {"order": "parallel spins", "energy_meV_per_magnetic_atom": 0}, {"order": "spins opposed in all of the Co1–Co2 pairs at 4.97 Å, all at 5.12 Å, none of the Co1–Co1 pairs at 6.70 Å and none of the Co1–Co2 pairs at 7.48 Å", "energy_meV_per_magnetic_atom": 0.5}]}, "ground_state": {"method": "r²SCAN+U+rVV10", "program": "dft", "energy_above_hull_meV_per_atom": 110}, "notes_on_the_results": {"notes": ["By their coarse meshes of k-points, the list's energies can be several meV off.", "The lowest orders that were compared lie within 1 meV per magnetic atom of each other, so in this method the crystal would order only below about 10 K, if at all, unless other pairs of spins couple more strongly.", "The magnetic order is undecided, since the lowest states are too close to rank with confidence. One of them has opposed spins and no net moment, and the values are for another.", "No state is clearly lower than this one, of those found from 11 collinear starts. The list's distances and energies, per Co, are from rougher runs with fewer k-points, on the structure relaxed from parallel spins. With the full k-points, and relaxed only where that promised a gain, the best other state lies 0.1 meV per Co lower. That is so slight that parallel spins are shown by convention. In the rougher runs, an opposed order at +0.3 meV per Co has a gap in r²SCAN+U+rVV10 that is 0.07 eV wider than parallel spins'. The list leaves out further states, from 0.0 up.", "The electrons with a U may settle in several states, and this is the lowest that a search found in this cell."]}}